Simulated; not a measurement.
{"formula": "Mg2ZrRh", "space_group": "P4mm", "property": "optical response and colour of a metal", "method": {"name": "r²SCAN", "program": "dft", "known_error": "In our tests on 21 metals, its reflectance near 633 nm missed the measured one by 4 percentage points in the median, but by 19 to 28 in copper, TiN and AuAl₂, and in an earlier test by 38 in VN."}, "notes": ["The spectrum is that of independent particles, without local fields or spin–orbit coupling. The free electrons' damping isn't calculated, but taken as 0.1 eV. The transitions between bands are smeared by 0.1 eV, and their lifetimes, which would smooth peaks and dips, are left out.", "A reflectance is a flat surface's at normal incidence, and the colour is that of its mirror reflection in daylight. They and ε are means over polarisations. The film is free-standing and has that mean ε, and the sunlight is AM1.5G. The sphere is far smaller than the wavelength, and a value for a range is a mean over photon energy. The dip is the lowest clear local minimum from 390 to 750 nm, and its place is only rough.", "The lowest plasmon is taken as the first energy at which ε₁ rises through zero with an ε₂ under 2, or under 5 if that zero is sharp. The strongest peak of energy loss can lie far higher. Over 8 eV ε₁ often grazes zero, so the plasmon can be many eV wide, and another zero could have counted. Its energy hasn't been tested against measurement."], "values": {"unscreened_plasma_energy_of_free_electrons_eV": 3.62, "least_unscreened_plasma_energy_over_polarisations_eV": 3.05, "polarisation_of_plasmon_and_onset": "across c", "lowest_plasmon_eV": 13.1, "interband_onset_eV": null, "reflectance_percent": {"450 nm": 53, "550 nm": 42, "633 nm": 55, "650 nm": 55}, "permittivity_at_633_nm": {"ε1": -2.6, "ε2": 18}, "dip_in_reflectance": {"wavelength_nm": 540, "reflectance_percent": 42}, "interband_ε2": {"0.5 eV": 38, "0.75 eV": 37, "1 eV": 43, "1.25 eV": 29, "1.5 eV": 25, "2 eV": 16, "3 eV": 17, "5 eV": 7.2}, "plasmonic_quality_−ε1/ε2_at_633_nm": 0.15, "colour_CIELAB": {"L*": 73, "a*": 9, "b*": -6, "C*": 11}, "sunlight_absorbed_by_an_opaque_piece_percent": 44, "daylight_through_a_10_nm_film_percent": 31, "width_of_hyperbolic_range_eV": 0.0, "absorption_of_a_small_sphere_in_water_um2_per_um3": {"400 to 700 nm": 14, "700 to 1350 nm": 5.3}, "mean_interband_ε2_from_800_to_2500_nm": 35}, "structure": {"cell": {"a": 3.252, "c": 7.391}, "sites": [["Mg", "1a", 0, 0, 0], ["Mg", "1b", 0.5, 0.5, 0.2795], ["Zr", "1a", 0, 0, 0.5825], ["Rh", "1b", 0.5, 0.5, 0.7794]], "relaxed_in": "r²SCAN", "starting_structure": "a calculated one from the Alexandria database"}, "ground_state": {"method": "r²SCAN", "program": "dft", "energy_above_hull_meV_per_atom": 57, "magnetic_order": "none"}, "notes_on_the_results": {"notes": ["The free electrons' plasma energy is 3.62 eV (3.9 across c and 3.1 along c). The plasmon is given for light polarised across c, where the crystal conducts best. That polarisation's ε₁ first rises through zero at 0.84 eV, but with an ε₂ of 38 that is too damped to count as a plasmon. The lowest zero that is sharp, or has little loss, is the plasmon at 13.10 eV.", "Up to 8 eV, the mean ε₂ of the transitions between bands has local peaks of 43 at 1.0 eV and 20 at 2.6 eV. For light polarised across c, the ε₂ of the transitions between bands is already over 1 at 0.3 eV, the lowest energy that is looked at, so no onset is given. A clear window, in which it stays under 1 just above the plasmon, is looked for only where the plasmon lies under 5 eV.", "At 633 nm, depending on the polarisation, it reflects 53% across c and 57% along c, a contrast of 4 points.", "Between 0.5 and 5 eV, a small sphere of it in water absorbs with its most prominent peak at 2.13 eV, where its cross-section for each volume is 16 μm² per μm³ and ε is 0.69 + 12i for the polarisation that absorbs most. By 5 eV that cross-section has risen further, to 74. The sphere's plasmon needs ε₁ near −3.5 and a small ε₂.", "From 2.60 eV to 3.11 eV, ε₁ is negative for one polarisation and positive for another, and that is the widest of several such stretches. But to count as hyperbolic it has to be larger in size than ε₂ in both, and no such range is 0.05 eV wide. Within that stretch it comes nearest at 2.69 eV, where ε is 2.9 + 20i across c and −3.1 + 20i along c."]}, "run_times": {"this_property": ["r²SCAN single point with independent-particle optics (4 atoms, 726 k-points, 363-point k-mesh for the optics, 60 bands, k·p interpolation between the k-points): 29 s on 4 vCPUs (AMD EPYC)."]}}